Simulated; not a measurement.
{"formula": "Y2ScRhGa3Ge2", "space_group": "Amm2", "property": "Bader charges", "method": {"name": "r²SCAN, with Bader's analysis of the density", "program": "our DFT code", "known_error": "In our tests on over 100 crystals, our DFT code's and VASP's mean charges of an element differed by 0.01 e in the median, and by about 0.3 e at most, in perchlorates, where our DFT code's match a calculation with all the electrons."}, "notes": ["A Bader charge is not an oxidation state: in a salt it's usually smaller, and in an alloy it also counts how the atoms share the space.", "Our own script averages the atoms' charges, and gives any maximum of the density on a bond between two like atoms of a non-metal or metalloid to those atoms.", "Electrons between the atoms, as in an electride, count as an atom's unless the density has a maximum there."], "values": {"mean_charges_e": {"Y": 1.6, "Sc": 1.53, "Rh": -1.37, "Ga": -0.09, "Ge": -1.55}, "mean_basin_volumes_Å3": {"Y": 15.5, "Sc": 12.0, "Rh": 21.9, "Ga": 17.5, "Ge": 25.8}}, "structure": {"cell": {"a": 4.155, "b": 11.77, "c": 6.906}, "sites": [["Y", "4d", 0, 0.2058, 0], ["Sc", "2a", 0, 0, 0.3861], ["Rh", "2a", 0, 0, 0.7783], ["Ga", "2b", 0.5, 0, 0.0227], ["Ga", "4e", 0.5, 0.1168, 0.6718], ["Ge", "4e", 0.5, 0.1601, 0.2929]], "relaxed_in": "r²SCAN", "starting_structure": "a calculated one from the Open Quantum Materials Database"}, "ground_state": {"method": "r²SCAN", "program": "our DFT code", "energy_above_hull_meV_per_atom": 4, "magnetic_order": "none"}, "run_times": {"this_property": ["Our DFT code, r²SCAN single point with Bader charges (9 atoms, 540 k-points): 47 s on 4 vCPUs (AMD EPYC)."]}}